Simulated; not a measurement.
{"formula": "NaCd2Zn2P3", "space_group": "R-3m", "property": "lattice thermal conductivity", "of": {"temperature_K": 600}, "method": {"name": "the phonons' Boltzmann equation with three-phonon, four-phonon and isotope scattering, and wave-like tunnelling between branches, on forces from r²SCAN", "program": "The DFT code, phono3py 4.13 and FourPhonon 1.3, with our own scripts for the force constants", "known_error": "In our tests near 300 K, some in PBEsol, crystals that were too anharmonic for this method or had imaginary modes came out at 0.3 to 4 times the measured value."}, "notes": ["The crystal is taken as perfectly ordered, and any mixing of its elements on one kind of site, as in a solid solution, would usually lower the conductivity, and greatly if their masses differ widely.", "An element's sites are numbered in the order in which the structure lists them.", "Wavevectors q are in the reciprocal axes of the conventional cell."], "caution": "Some of these results are doubtful; see the notes after them.", "structure": {"cell": {"a": 4.065, "c": 35.03}, "sites": [["Na", "3a", 0, 0, 0], ["Cd", "6c", 0, 0, 0.2023], ["Zn", "6c", 0, 0, 0.396], ["P", "3b", 0, 0, 0.5], ["P", "6c", 0, 0, 0.2765]], "relaxed_in": "r²SCAN", "starting_structure": "a calculated one, made by putting other elements into a structure from the Materials Project or the Crystallography Open Database and relaxing it with the learned potential PET-OMat"}, "values": {"conductivity_W_per_m_K": null}, "ground_state": {"method": "r²SCAN", "program": "dft", "energy_above_hull_meV_per_atom": 0, "magnetic_order": "none"}, "notes_on_the_results": {"notes": ["The conductivity isn't settled, since in displacements as large as thermal motion's at 600 K the cubic forces are 34.7% of the harmonic ones, and we trust force constants of the lattice at rest only up to 30%. The fitted force constants give no imaginary phonon.", "Its phonons' widths are on average 8.7% of their frequencies, where we trust this perturbation theory only up to 8%. The solution itself came to 1.49 W/(m K), as a mean over directions. That and the figures below may be far off, and count as no values. In our tests, crystals that were too anharmonic mostly came out at 0.4 to 0.9 times their measured conductivities, but CuI at 4 times. The force constants were fitted to the forces in 108 randomly displaced supercells, with Born charges found by perturbation theory with r²SCAN.", "By direction, the solution came to 1.96 W/(m K) in the plane of a and b, and 0.57 along c.", "The heat capacity is 1.95 MJ/(m³ K). In displacements as large as classical thermal motion's, the cubic forces are 35% of the harmonic ones. The strongest bonds set that figure, which says little of a loosely held atom. Over all the modes, most of which carry little heat, the phonons' widths are on average 8.7% of their frequencies. Four-phonon collisions make 23% of the scattering of those that carry the heat.", "Half of the heat is carried by phonons below 56 cm⁻¹, and nine tenths below 119, in a spectrum that reaches 359. Half is carried by free paths of over 8.1 nm, in modes that hold 1.9% of the heat capacity. Half is carried by phonons that are faster than 2.1 km/s, and half by those that live longer than 3.2 ps. These medians follow whichever modes still carry the heat, so more scattering can raise them. Those figures are of the mean over directions. In the worst one, half of the heat is carried by modes that hold 0.07% of the heat capacity, and the carriers' velocities have a median component that way of 1.7 km/s, and their lifetimes a median of 21 ps. In the best, those are 1.4%, 1.7 km/s and 2.9 ps.", "By frequency, in steps of 20 cm⁻¹ from zero, the shares of the heat are 9, 23, 23, 12, 11, 12, 2, 2 and 1%, with 4% above 180. By branch, counted from the lowest at each wavevector, the first 6 carry 12, 21, 11, 9, 10 and 3%, and the other 18 together 34%.", "These are the 8 modes with the largest shares of the heat on this mesh of 1,521 wavevectors, each with its number of equivalent wavevectors, its frequency, speed and lifetime, and their joint share: branch 2 at q = (1/13, 0, 0), ×6, 21 cm⁻¹, 2.3 km/s, 29 ps, 2.5%; branch 2 at q = (1/13, 0, 1/3), ×6, 21 cm⁻¹, 2.2 km/s, 30 ps, 2.1%; branch 3 at q = (0, 0, 1/3), ×2, 12 cm⁻¹, 3.8 km/s, 73 ps, 2.0%; branch 1 at q = (1/13, 0, 0), ×6, 15 cm⁻¹, 2.0 km/s, 27 ps, 1.8%; branch 1 at q = (1/13, 0, 1/3), ×6, 18 cm⁻¹, 2.2 km/s, 25 ps, 1.7%; branch 2 at q = (0, 1/13, 1/3), ×6, 21 cm⁻¹, 2.2 km/s, 23 ps, 1.6%; branch 1 at q = (0, 1/13, 1/3), ×6, 18 cm⁻¹, 2.3 km/s, 21 ps, 1.6%; branch 3 at q = (1/13, 0, 0), ×6, 33 cm⁻¹, 3.0 km/s, 10.0 ps, 1.6%. The modes nearest Γ also stand for the longer waves that the mesh misses, so their shares, and those of the lowest frequencies, depend on the mesh. The four-phonon rates are sampled at random, so the lifetime and share of a mode that is scattered mostly that way can be far off.", "It would be 29% higher without four-phonon scattering, 1% higher with one isotope of each element, and 1% lower by relaxation times, which treat every collision as resisting the flow. Tunnelling between modes gives 14% of it, or 0.21 W/(m K), which is left out of the shares of the heat above. Our own correction for the longest sound waves, which phono3py's mesh samples poorly, gives 5% of the conductivity. In grains of 100 nm, whose walls scatter every phonon, it is 1.30 W/(m K), or 87% as much. That includes 0.21 W/(m K) of tunnelling, which was calculated again with the walls' scattering added to the modes' widths. Of the heat in those grains, tunnelling aside, half is carried below 62 cm⁻¹ and nine tenths below 126, and the lowest three branches carry 39%. With tunnelling, the conductivity within such a grain is 1.74 W/(m K) along a, 1.74 along b and 0.42 along c. Tunnelling isn't calculated again for the mean values without four-phonon scattering and with one isotope of each element, but is held at 0.21 W/(m K).", "By the fitted force constants, the lowest optical mode at Γ is 36 cm⁻¹, moving the atoms mostly perpendicular to c, with 43% of its kinetic energy on Cd, 32% on Zn and 18% on P (15% on P2); and the lowest mode of the waves that double the cell, at q = (0, 0, 3/2), is 21 cm⁻¹, moving the atoms mostly perpendicular to c, with 84% of its kinetic energy on Cd and 12% on P. Under 40 cm⁻¹ the fit can be off by tens of cm⁻¹, and can hide a weak instability. A mode can be low because its atoms are heavy, so these shares needn't show which atom is held most loosely.", "At 600 K its phonons are strongly damped. Heat then also shifts their frequencies, which is left out, and can change the value by a third or more.", "A separate calculation of its harmonic spectrum, by frozen waves, found no imaginary mode at its own wavevectors.", "The remaining notes are on the crystal's structure and ground state.", "At its size, the gap in r²SCAN is typically 20 to 40% too narrow, by our tests, and can be under half the real one."]}, "run_times": {"this_property": ["Drawing of randomly displaced supercells: 1 s on 4 vCPUs (Intel Xeon).", "r²SCAN single point, 84 runs: from 16 s (24 atoms, 16 k-points) to 50 s (32 atoms, 12 k-points) on 4 vCPUs (Intel Xeon), summing to 46 min.", "r²SCAN single point, 28 runs: from 9 s (40 atoms, 12 k-points) to 48 s (40 atoms, 24 k-points) on 16 vCPUs (Intel Xeon), summing to 7.2 min.", "r²SCAN DFPT permittivity and Born charges with their ground state (8 atoms, 169 k-points, 968-point k-mesh for the density and further k-points of its own for the field's response): 69 s on 16 vCPUs (Intel Xeon).", "phono3py and FourPhonon, phonon Boltzmann transport with three-phonon scattering and randomly sampled four-phonon processes, after a fit of force constants to given forces (8 atoms, 1,521 three-phonon q-points): 3.1 min on 16 vCPUs (AMD EPYC).", "Together these used 6.2 vCPU-hours."]}}